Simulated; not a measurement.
{"material": "amorphous Hf₀.₈Al₀.₂O₁.₃₈N₀.₃₅ on monolayer WSe₂", "family": "amorphous insulators on monolayer channels", "design": {"channel": "WSe2", "host": "Hf", "guest": "Al", "share": 0.2, "nitrogen": 0.2}, "what": "one periodic stack of amorphous Hf₀.₈Al₀.₂O₁.₃₈N₀.₃₅ and monolayer WSe₂, with two interfaces", "formula": "Al9Hf37W12H8N17O66Se24", "method": "A stack is periodic, with one perfect trigonal prismatic sheet of 12 formula units between the two faces of a film of the insulator. The film was melted and quenched alone by the learned potential PET-MAD, with every mass set to 25 u, and four hydrogens on each face, which extra anions balance (two H₂O in an oxide). Restraints kept it within 21 Å, the anions apart, and each hydrogen on an anion near its face. That potential, with D3's dispersion, laid the sheet on the film and set the stack's height. Then r²SCAN+rVV10 relaxed its atoms for up to about eight steps at Γ, and r²SCAN at one other k-point lined up the sheet and the film's middle by the potentials at their atoms. The insulator's edges are medians over 6 cells of the glass alone, which PET-MAD quenched and r²SCAN relaxed. They are from PBE0 with 1/ε∞ of exact exchange, in one snapshot of PET-MAD's zero-point and 300 K vibrations. The sheet is cut from the 2H crystal, as r²SCAN+rVV10 relaxes that. Its edges are the free sheet's in HSE06, each moved as spin–orbit coupling moves r²SCAN's. The code is our DFT code, but for the crystal, the spin–orbit shifts and the glass's ε∞, which are VASP's.", "check_against_measurements": {"summary": "This method failed its check, against 20 barriers for holes by photoemission on MoS₂ and WS₂ of one or more layers. A change of insulator was 1.31 eV off (root mean square), where 0.5 was allowed and predicting no change gives 1.28. The values were 1.0 eV off, and the worst, one each of TiO₂ and ZnO, 2.5 eV. Three changes of channel on silica were 0.95 eV off, against 0.57. Six conduction edges by internal photoemission were from 0.4 eV too low to 1.4 eV too high. These figures are from before hydrogen was tethered to the anions in the melt. The channel's gap, which the barrier for electrons subtracts, is unchecked, as are the density, the permittivity and the bonds.", "properties": {}}, "caveats": ["The barriers rest on the dipoles of the film's faces, which the potential and the assumed amount of hydrogen set, and the standard errors leave that out. The potential feels no long-range field, and nothing keeps a film unpolarised. So a stack's barriers are for the film's middle, between faces whose own can differ by 2 eV. An insulator that is grown on a sheet may meet it quite differently, and its screening of the sheet's gap isn't included.", "A stack has a gap if r²SCAN gives it over 0.3 eV at its one k-point. The others are averaged in, and the mean is unsound if they are the majority.", "By our own rule, a cell is partly crystallised if its cations' strongest Bragg peak is over half a perfect crystal's. Glassy ones have 0.15 to 0.4 of it, and some lie between.", "The hybrid's gaps of these glasses can miss those of real films by about 2 eV either way. Silica's is 9.9 eV against a measured 8.9 (Afanas'ev and Stesmans, 2000).", "The quick quench leaves defects in some films, such as molecules of water, or silicon with under four anions."], "this_stack": {"electron_barrier_ev": 1.11, "hole_barrier_ev": 1.999, "r2scan_gap_at_one_k_point_ev": 2.278}, "mean_of_all_stacks": {"electron_barrier_ev": 1.366, "hole_barrier_ev": 1.744, "percent_with_a_gap": 100.0}, "partly_crystallised": false, "strongest_bragg_peak_of_the_cations": 0.224, "closest_pair_across_without_hydrogen": {"atoms": "Se–O", "angstrom": 3.14}, "hydrogens_on_no_anion": 0, "oxygens_with_two_or_more_hydrogens": 0, "quench_ps": 13.8, "structure_from_learned_potential": {"lattice_angstrom": [[11.424, 0.0, 0.0], [-5.712, 9.894, 0.0], [0.0, 0.0, 25.279]], "sites_fractional": [["W", 0.163, 0.6639, 0.065], ["Se", 0.8301, 0.3323, 0.9982], ["Se", 0.8281, 0.3304, 0.1303], ["W", 0.3267, 0.9954, 0.064], ["Se", 0.9964, 0.6653, 0.0002], ["Se", 0.9956, 0.664, 0.1308], ["W", 0.1616, 0.1643, 0.0646], ["Se", 0.8293, 0.8311, 0.999], ["Se", 0.8279, 0.8309, 0.1309], ["W", 0.3284, 0.4975, 0.0643], ["Se", 0.9953, 0.1643, 0.9988], ["Se", 0.9955, 0.1647, 0.1305], ["W", 0.4951, 0.8304, 0.0645], ["Se", 0.1621, 0.498, 0.9985], ["Se", 0.1624, 0.4969, 0.1306], ["W", 0.4957, 0.3326, 0.0633], ["Se", 0.1605, 0.997, 0.999], ["Se", 0.1629, 0.9984, 0.1307], ["W", 0.6622, 0.6644, 0.0645], ["Se", 0.3278, 0.3307, 0.9981], ["Se", 0.3294, 0.3311, 0.1299], ["W", 0.8287, 0.9976, 0.0647], ["Se", 0.4957, 0.6642, 0.9984], ["Se", 0.4951, 0.6639, 0.1302], ["W", 0.6639, 0.1647, 0.0636], ["Se", 0.3284, 0.8298, 0.9989], ["Se", 0.3288, 0.831, 0.1305], ["W", 0.8285, 0.4973, 0.0647], ["Se", 0.495, 0.1635, 0.9983], ["Se", 0.4948, 0.1638, 0.1271], ["W", 0.9951, 0.8316, 0.0654], ["Se", 0.6638, 0.499, 0.9982], ["Se", 0.6611, 0.497, 0.1301], ["W", 0.9955, 0.3312, 0.0646], ["Se", 0.6623, 0.9966, 0.9984], ["Se", 0.6618, 0.9983, 0.1303], ["N", 0.9691, 0.0626, 0.3271], ["O", 0.755, 0.3887, 0.6726], ["O", 0.0305, 0.9279, 0.8264], ["Hf", 0.755, 0.4712, 0.6034], ["O", 0.2479, 0.8683, 0.4382], ["Hf", 0.7043, 0.3369, 0.2986], ["N", 0.856, 0.0185, 0.7427], ["Hf", 0.4924, 0.8845, 0.5413], ["O", 0.9291, 0.7938, 0.7349], ["O", 0.5541, 0.2352, 0.244], ["N", 0.6315, 0.2722, 0.5784], ["Hf", 0.1122, 0.1599, 0.4943], ["Hf", 0.5198, 0.4301, 0.7002], ["O", 0.4852, 0.8366, 0.8128], ["Hf", 0.8708, 0.1658, 0.3219], ["O", 0.3306, 0.2182, 0.2918], ["Al", 0.9762, 0.7769, 0.6704], ["Hf", 0.1977, 0.4814, 0.517], ["Hf", 0.1271, 0.6637, 0.6094], ["Hf", 0.3003, 0.7244, 0.4354], ["Hf", 0.8481, 0.8252, 0.5486], ["Hf", 0.0414, 0.0599, 0.775], ["N", 0.7818, 0.091, 0.3979], ["Hf", 0.0159, 0.7563, 0.8002], ["O", 0.4555, 0.5436, 0.3035], ["Hf", 0.018, 0.4931, 0.3174], ["N", 0.0691, 0.0527, 0.4265], ["O", 0.9866, 0.3734, 0.7108], ["Hf", 0.6152, 0.9751, 0.7563], ["O", 0.1524, 0.07, 0.7121], ["Hf", 0.5469, 0.2425, 0.7785], ["O", 0.4715, 0.3772, 0.781], ["O", 0.3331, 0.4106, 0.7058], ["O", 0.5224, 0.1003, 0.4329], ["Hf", 0.163, 0.1269, 0.3486], ["O", 0.1162, 0.5772, 0.4743], ["N", 0.3779, 0.6589, 0.5023], ["Hf", 0.4197, 0.3718, 0.4616], ["N", 0.0732, 0.2119, 0.6446], ["O", 0.6267, 0.7783, 0.5546], ["N", 0.4541, 0.9664, 0.7091], ["Hf", 0.9264, 0.5806, 0.4892], ["O", 0.5166, 0.8632, 0.4514], ["O", 0.5228, 0.5447, 0.4144], ["O", 0.6046, 0.4378, 0.3314], ["Hf", 0.0732, 0.0362, 0.6322], ["O", 0.8917, 0.786, 0.3623], ["O", 0.7294, 0.3149, 0.3775], ["Hf", 0.3122, 0.414, 0.7893], ["O", 0.5651, 0.0886, 0.8131], ["O", 0.2811, 0.7342, 0.871], ["O", 0.6627, 0.6125, 0.7175], ["O", 0.1286, 0.4924, 0.5936], ["Al", 0.8429, 0.2802, 0.4147], ["N", 0.2104, 0.8241, 0.7741], ["O", 0.3188, 0.9884, 0.8969], ["O", 0.8085, 0.1928, 0.6214], ["O", 0.0833, 0.6582, 0.367], ["O", 0.4012, 0.2734, 0.3901], ["Al", 0.5467, 0.2465, 0.3971], ["Al", 0.8643, 0.4264, 0.7303], ["Hf", 0.1792, 0.9224, 0.5062], ["O", 0.7385, 0.377, 0.7784], ["O", 0.6714, 0.7784, 0.389], ["O", 0.584, 0.4942, 0.6206], ["Hf", 0.36, 0.6379, 0.3188], ["Hf", 0.5717, 0.9977, 0.3828], ["O", 0.197, 0.9719, 0.3382], ["O", 0.555, 0.9724, 0.6134], ["O", 0.1011, 0.7509, 0.5462], ["N", 0.978, 0.6398, 0.8668], ["Al", 0.1696, 0.6511, 0.7472], ["Hf", 0.6098, 0.1623, 0.6538], ["N", 0.9993, 0.3487, 0.3739], ["O", 0.5208, 0.1446, 0.3353], ["O", 0.9048, 0.4685, 0.56], ["O", 0.8171, 0.6393, 0.5454], ["O", 0.2551, 0.5741, 0.7767], ["O", 0.3086, 0.1724, 0.5007], ["O", 0.6534, 0.0878, 0.5193], ["O", 0.2374, 0.334, 0.3478], ["O", 0.146, 0.2453, 0.8034], ["O", 0.7182, 0.1584, 0.7177], ["O", 0.2223, 0.6801, 0.6812], ["O", 0.7912, 0.8585, 0.4772], ["Hf", 0.903, 0.1868, 0.687], ["Hf", 0.0792, 0.8206, 0.3865], ["Hf", 0.3691, 0.9358, 0.8307], ["O", 0.3937, 0.5406, 0.8479], ["O", 0.5714, 0.3272, 0.4638], ["O", 0.377, 0.9763, 0.5287], ["O", 0.4011, 0.6102, 0.6401], ["Al", 0.1677, 0.3873, 0.3968], ["Hf", 0.434, 0.8072, 0.6622], ["O", 0.8479, 0.3582, 0.4738], ["Hf", 0.5805, 0.7153, 0.4646], ["Hf", 0.8288, 0.2546, 0.5449], ["N", 0.487, 0.2223, 0.6988], ["N", 0.0553, 0.9922, 0.5493], ["Hf", 0.5243, 0.1695, 0.5119], ["Al", 0.3644, 0.6699, 0.831], ["O", 0.008, 0.7857, 0.4642], ["Hf", 0.2958, 0.0017, 0.7189], ["N", 0.8663, 0.3196, 0.2791], ["O", 0.329, 0.7731, 0.5897], ["O", 0.414, 0.8144, 0.3578], ["O", 0.9456, 0.6279, 0.6423], ["Al", 0.4006, 0.1129, 0.2838], ["Hf", 0.2143, 0.4148, 0.6436], ["Al", 0.4148, 0.3784, 0.3281], ["O", 0.5357, 0.5352, 0.5088], ["O", 0.3429, 0.0851, 0.7917], ["O", 0.6648, 0.0198, 0.3047], ["Hf", 0.4953, 0.5797, 0.5805], ["O", 0.9933, 0.5874, 0.7535], ["O", 0.9935, 0.2402, 0.5223], ["O", 0.7955, 0.5659, 0.4317], ["O", 0.8645, 0.5449, 0.2963], ["O", 0.3556, 0.9703, 0.2465], ["N", 0.5908, 0.8238, 0.706], ["N", 0.2243, 0.3597, 0.4623], ["O", 0.1494, 0.8921, 0.6533], ["O", 0.2989, 0.4102, 0.5734], ["N", 0.8821, 0.8612, 0.6366], ["Hf", 0.7594, 0.8143, 0.7067], ["Hf", 0.7064, 0.6107, 0.3771], ["Hf", 0.8655, 0.9489, 0.397], ["O", 0.2737, 0.5662, 0.3881], ["O", 0.1921, 0.5675, 0.2797], ["H", 0.2702, 0.8918, 0.254], ["H", 0.549, 0.233, 0.2056], ["H", 0.616, 0.0192, 0.2734], ["H", 0.8798, 0.6352, 0.2924], ["H", 0.2874, 0.0521, 0.8948], ["H", 0.9267, 0.5374, 0.8642], ["H", 0.9641, 0.6664, 0.9035], ["H", 0.1839, 0.6904, 0.8776]]}, "structure_after_r2scan": {"lattice_angstrom": [[11.424, 0.0, 0.0], [-5.712, 9.894, 0.0], [0.0, 0.0, 25.279]], "sites_fractional": [["W", 0.0821, 0.6324, 0.0723], ["Se", 0.7488, 0.3003, 0.0059], ["Se", 0.7493, 0.3001, 0.1378], ["W", 0.2469, 0.9645, 0.0716], ["Se", 0.9146, 0.6333, 0.007], ["Se", 0.9149, 0.6329, 0.1384], ["W", 0.0823, 0.1331, 0.0723], ["Se", 0.7482, 0.7999, 0.0064], ["Se", 0.7484, 0.8004, 0.1387], ["W", 0.248, 0.4664, 0.0724], ["Se", 0.9152, 0.1329, 0.0064], ["Se", 0.9154, 0.1334, 0.1384], ["W", 0.4146, 0.8001, 0.0723], ["Se", 0.0822, 0.4665, 0.0059], ["Se", 0.0816, 0.4661, 0.1387], ["W", 0.415, 0.3012, 0.072], ["Se", 0.0811, 0.9661, 0.0058], ["Se", 0.0824, 0.9665, 0.1385], ["W", 0.582, 0.6333, 0.0726], ["Se", 0.2481, 0.3002, 0.0061], ["Se", 0.2485, 0.3001, 0.1386], ["W", 0.7479, 0.9665, 0.0724], ["Se", 0.4153, 0.6333, 0.0064], ["Se", 0.4148, 0.6336, 0.1386], ["W", 0.5819, 0.1332, 0.0718], ["Se", 0.2478, 0.7985, 0.0057], ["Se", 0.2475, 0.7989, 0.1382], ["W", 0.7474, 0.466, 0.0723], ["Se", 0.4147, 0.1338, 0.0061], ["Se", 0.4124, 0.132, 0.1365], ["W", 0.915, 0.8007, 0.0726], ["Se", 0.5818, 0.4673, 0.006], ["Se", 0.5814, 0.4662, 0.1388], ["W", 0.9159, 0.3003, 0.0721], ["Se", 0.5814, 0.9662, 0.0059], ["Se", 0.5813, 0.967, 0.1384], ["N", 0.9896, 0.0752, 0.3243], ["O", 0.7629, 0.4109, 0.6747], ["O", 0.0558, 0.9391, 0.8255], ["Hf", 0.78, 0.4835, 0.6016], ["O", 0.2753, 0.8844, 0.437], ["Hf", 0.7094, 0.3341, 0.2983], ["N", 0.8747, 0.0263, 0.7416], ["Hf", 0.5137, 0.8915, 0.5381], ["O", 0.9594, 0.8139, 0.733], ["O", 0.5615, 0.2169, 0.2459], ["N", 0.6574, 0.2833, 0.578], ["Hf", 0.1338, 0.1677, 0.4913], ["Hf", 0.5616, 0.4389, 0.6993], ["O", 0.5028, 0.837, 0.8079], ["Hf", 0.8926, 0.1806, 0.3191], ["O", 0.3494, 0.2264, 0.2896], ["Al", 0.0022, 0.7888, 0.6687], ["Hf", 0.2279, 0.497, 0.514], ["Hf", 0.1431, 0.6619, 0.6058], ["Hf", 0.3222, 0.7364, 0.4306], ["Hf", 0.87, 0.8353, 0.5458], ["Hf", 0.0621, 0.0655, 0.7722], ["N", 0.8034, 0.1026, 0.3945], ["Hf", 0.0392, 0.7679, 0.7994], ["O", 0.4647, 0.5498, 0.299], ["Hf", 0.0312, 0.5067, 0.3184], ["N", 0.0932, 0.0603, 0.4229], ["O", 0.9946, 0.3829, 0.7112], ["Hf", 0.6369, 0.9801, 0.754], ["O", 0.1766, 0.0818, 0.7102], ["Hf", 0.5649, 0.2418, 0.7783], ["O", 0.4951, 0.3812, 0.7779], ["O", 0.3726, 0.4226, 0.6993], ["O", 0.5455, 0.109, 0.4341], ["Hf", 0.1834, 0.1411, 0.3457], ["O", 0.141, 0.5882, 0.4721], ["N", 0.4035, 0.6718, 0.4977], ["Hf", 0.4427, 0.3846, 0.4588], ["N", 0.0946, 0.2225, 0.6447], ["O", 0.6538, 0.7917, 0.5527], ["N", 0.4751, 0.9722, 0.7059], ["Hf", 0.9526, 0.5927, 0.4875], ["O", 0.5423, 0.8739, 0.4475], ["O", 0.5541, 0.5531, 0.4098], ["O", 0.6188, 0.4448, 0.3254], ["Hf", 0.0954, 0.0468, 0.6303], ["O", 0.9239, 0.8047, 0.3616], ["O", 0.7431, 0.3204, 0.377], ["Hf", 0.3373, 0.4194, 0.7822], ["O", 0.5848, 0.0885, 0.8121], ["O", 0.3032, 0.734, 0.8682], ["O", 0.6926, 0.6261, 0.7181], ["O", 0.1549, 0.495, 0.5902], ["Al", 0.8601, 0.2884, 0.4136], ["N", 0.232, 0.8296, 0.772], ["O", 0.3281, 0.9792, 0.8963], ["O", 0.8298, 0.2047, 0.6207], ["O", 0.1183, 0.6787, 0.3678], ["O", 0.4231, 0.2848, 0.3883], ["Al", 0.5622, 0.2509, 0.3982], ["Al", 0.878, 0.4393, 0.73], ["Hf", 0.2035, 0.9322, 0.506], ["O", 0.7542, 0.3837, 0.7788], ["O", 0.6981, 0.7866, 0.3839], ["O", 0.6121, 0.5086, 0.6189], ["Hf", 0.3756, 0.6498, 0.3133], ["Hf", 0.5923, 0.0094, 0.3808], ["O", 0.2327, 0.992, 0.3354], ["O", 0.5746, 0.9775, 0.6104], ["O", 0.1215, 0.7587, 0.5444], ["N", 0.0113, 0.6564, 0.8679], ["Al", 0.1851, 0.6555, 0.7439], ["Hf", 0.6263, 0.1615, 0.6522], ["N", 0.0181, 0.3626, 0.3724], ["O", 0.5316, 0.146, 0.3375], ["O", 0.9347, 0.4821, 0.5598], ["O", 0.8388, 0.6486, 0.5426], ["O", 0.2736, 0.5782, 0.7709], ["O", 0.3291, 0.1835, 0.4994], ["O", 0.677, 0.098, 0.5182], ["O", 0.2563, 0.3433, 0.346], ["O", 0.1685, 0.2539, 0.7967], ["O", 0.7355, 0.1652, 0.7158], ["O", 0.2375, 0.6853, 0.6775], ["O", 0.8142, 0.8666, 0.4733], ["Hf", 0.9245, 0.2, 0.6866], ["Hf", 0.1094, 0.8396, 0.3853], ["Hf", 0.3885, 0.9361, 0.8298], ["O", 0.4158, 0.5434, 0.8413], ["O", 0.5912, 0.3365, 0.4635], ["O", 0.3998, 0.9877, 0.5288], ["O", 0.4243, 0.6209, 0.6345], ["Al", 0.1884, 0.4007, 0.3941], ["Hf", 0.4519, 0.8134, 0.659], ["O", 0.8688, 0.3679, 0.4731], ["Hf", 0.6061, 0.7246, 0.4587], ["Hf", 0.8525, 0.2625, 0.5436], ["N", 0.5049, 0.2205, 0.6985], ["N", 0.0771, 0.0013, 0.5469], ["Hf", 0.5472, 0.1801, 0.512], ["Al", 0.3825, 0.6704, 0.8261], ["O", 0.0343, 0.7959, 0.462], ["Hf", 0.3174, 0.01, 0.7175], ["N", 0.8827, 0.3376, 0.2784], ["O", 0.3468, 0.7771, 0.5856], ["O", 0.436, 0.8251, 0.3551], ["O", 0.9686, 0.6389, 0.6406], ["Al", 0.3968, 0.0989, 0.2893], ["Hf", 0.2476, 0.4213, 0.6386], ["Al", 0.4347, 0.3889, 0.3245], ["O", 0.56, 0.55, 0.5048], ["O", 0.3626, 0.0868, 0.7916], ["O", 0.686, 0.0381, 0.3019], ["Hf", 0.5261, 0.5935, 0.5778], ["O", 0.0096, 0.5996, 0.752], ["O", 0.0077, 0.2368, 0.5198], ["O", 0.8243, 0.5765, 0.4278], ["O", 0.8702, 0.5616, 0.3079], ["O", 0.3654, 0.9622, 0.2488], ["N", 0.6142, 0.8343, 0.7009], ["N", 0.2451, 0.3699, 0.4593], ["O", 0.1735, 0.9066, 0.6509], ["O", 0.3304, 0.4182, 0.5691], ["N", 0.9057, 0.8723, 0.6337], ["Hf", 0.7832, 0.8257, 0.7043], ["Hf", 0.7408, 0.6201, 0.3709], ["Hf", 0.8877, 0.9583, 0.3936], ["O", 0.2978, 0.5776, 0.3842], ["O", 0.2004, 0.5743, 0.2788], ["H", 0.2786, 0.8823, 0.2527], ["H", 0.5535, 0.2138, 0.2079], ["H", 0.6353, 0.0355, 0.2708], ["H", 0.8846, 0.6163, 0.2767], ["H", 0.2871, 0.035, 0.8946], ["H", 0.9543, 0.5539, 0.8671], ["H", 0.0003, 0.6872, 0.9042], ["H", 0.2068, 0.6938, 0.8762]]}, "definitions": "The barrier for holes is the channel's valence edge less the insulator's, and that for electrons is the insulator's conduction edge less the channel's. By our own rule, the glass's valence edge passes over one filled level for every 20 anions, which in oxides usually puts it 0.2 to 0.7 eV under the highest, and with nitrogen can put it further. Its conduction edge passes over up to as many empty levels that are spread over fewer than ten atoms.", "run_times": ["r²SCAN and HSE06 on the channel in our DFT code, 2 runs (3 to 12 atoms): 24 to 45 s each on 16 vCPUs (AMD EPYC, Intel Xeon).", "melt, quench and vibrations of the glass with PET-MAD, 6 runs (109 atoms): 2,021 to 3,197 s each on 4 vCPUs (AMD EPYC).", "r²SCAN relaxation of the glass in our DFT code, 6 runs (109 atoms): 165 to 440 s each on 16 vCPUs (AMD EPYC).", "levels of the glass in our DFT code, once with HSE06 and twice with dielectric-dependent PBE0, 6 runs (109 atoms): 573 to 859 s each on 16 vCPUs (AMD EPYC, Intel Xeon).", "melt and quench of the film with PET-MAD, 16 runs (137 atoms): 1,731 to 6,063 s each on 4 vCPUs (AMD EPYC).", "relaxation of the sheet on the film with PET-MAD and D3, 16 runs (173 atoms): 442 to 648 s each on 4 vCPUs (AMD EPYC).", "r²SCAN+rVV10 relaxation of the stack in our DFT code, 16 runs (173 atoms): 139 to 261 s each on 16 vCPUs (AMD EPYC, Intel Xeon)."]}